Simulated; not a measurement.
{"formula": "Sc2TiIn3", "space_group": "Cmmm", "property": "Bader charges", "method": {"name": "r²SCAN, with Bader's analysis of the density", "program": "our DFT code", "known_error": "In our tests on over 100 crystals, our DFT code's and VASP's mean charges of an element differed by 0.01 e in the median, and by about 0.3 e at most, in perchlorates, where our DFT code's match a calculation with all the electrons."}, "notes": ["Sites are numbered by element in the order of the structure's list, and are given only where an element's atoms differ by 0.05 e or more.", "A Bader charge is not an oxidation state: in a salt it's usually smaller, and in an alloy it also counts how the atoms share the space.", "Our own script averages the atoms' charges, and gives any maximum of the density on a bond between two like atoms of a non-metal or metalloid to those atoms.", "Electrons between the atoms, as in an electride, count as an atom's unless the density has a maximum there.", "The remaining notes are on the crystal's structure and ground state.", "r²SCAN can give a metal moments that are too large, or that the real one lacks, and can choose the wrong order."], "structure": {"cell": {"a": 4.398, "b": 13.197, "c": 8.787}, "sites": [["Sc", "2a", 0, 0, 0], ["Sc", "2d", 0, 0, 0.5], ["Sc", "4i", 0, 0.3341, 0], ["Ti", "4j", 0, 0.3278, 0.5], ["In", "4l", 0, 0.5, 0.2558], ["In", "8n", 0, 0.1678, 0.255]], "relaxed_in": "r²SCAN", "starting_structure": "a calculated one from the Alexandria database"}, "values": {"mean_charges_e": {"Sc": 1.24, "Ti": 0.86, "In": -1.11}, "charges_of_unlike_sites_e": {"Sc1": 1.2, "Sc2": 1.33, "Sc3": 1.21}, "mean_basin_volumes_Å3": {"Sc": 13.6, "Ti": 15.0, "In": 28.4}}, "ground_state": {"method": "r²SCAN", "program": "our DFT code", "energy_above_hull_meV_per_atom": 0, "magnetic_order": "ferromagnetic"}, "run_times": {"this_property": ["Our DFT code, r²SCAN single point with Bader charges (12 atoms, 384 k-points, spin-polarised): 58 s on 16 vCPUs (AMD EPYC)."]}}